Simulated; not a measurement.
{"conductor": "ZrN (rock salt)", "boundary": "Σ51 (551)[1-10] symmetric tilt boundary", "disorientation_deg": 16.1, "series": ["The resistance of grain boundaries in ZrN (rock salt): symmetric tilt about [1-10]", "The resistance of the Σ51 (551)[1-10] symmetric tilt boundary in cubic conductors"], "method": "Landauer transmission at zero bias between two semi-infinite perfect crystals, from plane-wave PAW DFT in our DFT code, in r²SCAN, PBEsol and LAK (the meta-GGA of Lebeda, Aschebrock and Kümmel), all on one structure. The junction's potential comes from a slab of 170 atoms, with about 15 Å or more of each crystal, k-points that span 57 Å or more, Fermi–Dirac occupations at 300 K and no search for lower electronic states. Each crystal's potential comes from a bulk run of its own. The plane waves fade out smoothly around 510 eV in r²SCAN, 480 eV in PBEsol and 570 eV in LAK. The conductance per area, G, is averaged over the electrons' energies at 300 K, with the atoms at rest, and is summed over 343 inequivalent k-points in r²SCAN, on a fixed mesh of 36×36. With G₁ and G₂ the perfect crystals' ballistic conductances, the specific resistance is 1/G − (1/G₁ + 1/G₂)/2, a formula that takes the arriving electrons' directions to be randomised. 1 fΩ m² is 10⁻¹⁵ Ω m². In r²SCAN, PBEsol and LAK we left out the program's second self-consistent run, at 300 K and on refined k-points.", "structure_found_by": "The clean boundary is flat, ordered and at 0 K. 1,814 trials on interatomic potentials, ranked by the learned potential PET-MAD, proposed its forms, at the crystal's own composition. r²SCAN relaxed the best in a periodic bicrystal, whose boundaries are about 13 Å apart, and this is the lowest that ended soundly, or the simplest that ties with it. It was then set between two perfect crystals at r²SCAN's lattice, which were held at the offset of that bicrystal's grains, and r²SCAN relaxed the 25 Å between them again, in a slab with about 7 Å or more of each.", "tests": "On 15 ordered grain boundaries in 11 conductors, 25 Å of each crystal in the slab changed the resistance by at most 0.5%. Relaxing a region about 10 Å thicker around each of those boundaries changed its resistance by at most 2%. As a second code, SIESTA with TBtrans repeated 200 of our smaller ordered boundaries in PBEsol, on the same structures and by the same formula. Of those, 95 had a guest, and 183 were drawn at random. It gave no result on 2 more. Our DFT code's whole resistance differed from SIESTA's by a median 1.3%, and by at most 20%.", "lab_check": "We found no usable measurement of the resistance of a boundary or fault in such a compound. On elemental metals' clean boundaries this method missed its lab check, as in earlier studies, since real polycrystals resisted up to several times as much.", "doubts": ["Some of these results are doubtful; see the notes after them."], "results": {"r²SCAN": {"specific_resistance_fOhm_m2": 0.644, "conductance_per_fOhm_m2": 0.6565, "perfect_crystal's_ballistic_conductance_per_fOhm_m2": 1.14, "percent_of_channels_reflected": 42.3, "change_in_the_resistance_on_every_other_k_point_percent": -1.1}, "PBEsol": {"specific_resistance_fOhm_m2": 0.634, "conductance_per_fOhm_m2": 0.6611, "perfect_crystal's_ballistic_conductance_per_fOhm_m2": 1.14, "percent_of_channels_reflected": 41.9, "change_in_the_resistance_on_every_other_k_point_percent": -1.1}, "LAK": {"specific_resistance_fOhm_m2": 0.643, "conductance_per_fOhm_m2": 0.6565, "perfect_crystal's_ballistic_conductance_per_fOhm_m2": 1.14, "percent_of_channels_reflected": 42.2, "change_in_the_resistance_on_every_other_k_point_percent": -0.9}}, "range_across_methods_as_percent_of_their_mean": 1.5, "resistivity_that_one_such_boundary_across_a_line_every_10_nm_would_add_uOhm_cm": {"r²SCAN": 6.44, "PBEsol": 6.34, "LAK": 6.43}, "copper_calculated_likewise": {"boundary": "Σ5 (210)[001] symmetric tilt boundary", "specific_resistance_fOhm_m2": {"r²SCAN": 0.142, "PBEsol": 0.14, "LAK": 0.146}, "this_boundary's_over_that": {"r²SCAN": 4.5, "PBEsol": 4.5, "LAK": 4.4}}, "the_boundary": {"about": "In r²SCAN, for the clean boundary in the periodic bicrystal. A bond joins unlike atoms within 2.87 Å. An atom is disturbed if its neighbours lie, as a root mean square, over a tenth of the shortest bond from their places in either grain.", "lattice_constants_A": [4.586, 4.586, 4.586], "energy_J_m2": 1.969, "excess_volume_A3_per_A2": 0.42, "repeat's_area_A2": 37.5, "the_boundary's_plane_is": "no mirror or glide plane", "disturbed_atoms_per_nm2": 40.0, "net_bonds_missing_per_nm2": 8.0, "shortest_distances_A": {"bicrystal": {"N–N": 2.97, "N–Zr": 2.14, "Zr–Zr": 2.91}, "bulk": {"N–N": 3.24, "N–Zr": 2.29, "Zr–Zr": 3.24}}}, "its_electrons": {"method": "r²SCAN", "percent_reflected_at_0.15_eV_below_the_Fermi_level_at_it_and_0.15_eV_above": [43, 42, 41], "least_and_most_Bader_charge_e": {"between_the_crystals": {"N": [-1.99, -1.75], "Zr": [1.32, 2.12]}, "in_the_lower_crystal": {"Zr": 1.98, "N": -1.98}}}, "structure": {"repeat_in_the_plane_A": [[3.2427, 0.0, 0.0], [1.6214, 11.5788, 0.0]], "lower_crystal": {"fills_the_heights_below_A": 0.149, "vectors_A": [[-3.2427, 0.0, 0.0], [-1.6214, -11.5788, 0.0], [0.0, -4.5407, 0.6422]], "atoms_A": [["Zr", 2.432, 1.137, 6.41], ["N", 2.432, -0.679, 9.942]]}, "atoms_between_A": [["N", 4.053, 9.54, 0.315], ["Zr", 4.053, 7.274, 0.656], ["N", 0.811, 4.998, 0.949], ["Zr", 0.811, 2.721, 1.26], ["N", 0.811, 0.452, 1.583], ["Zr", 2.432, 9.76, 1.906], ["N", 2.432, 7.495, 2.246], ["Zr", 2.432, 5.225, 2.545], ["N", 2.432, 2.949, 2.86], ["Zr", 2.432, 0.672, 3.193], ["N", 4.053, 9.992, 3.537], ["Zr", 4.053, 7.732, 3.846], ["N", 0.811, 5.451, 4.153], ["Zr", 0.811, 3.172, 4.461], ["N", 0.811, 0.902, 4.805], ["Zr", 2.432, 10.219, 5.168], ["N", 2.432, 7.959, 5.469], ["Zr", 2.432, 5.696, 5.758], ["N", 2.432, 3.396, 6.038], ["Zr", 2.432, 1.106, 6.405], ["N", 4.053, 10.449, 6.785], ["Zr", 4.053, 8.207, 7.093], ["N", 4.053, 5.904, 7.342], ["Zr", 0.811, 3.599, 7.623], ["N", 0.811, 1.345, 8.002], ["Zr", 2.432, 10.674, 8.414], ["N", 2.432, 8.447, 8.738], ["Zr", 2.432, 6.19, 8.928], ["N", 2.432, 3.816, 9.157], ["Zr", 2.432, 1.501, 9.695], ["N", 4.053, 10.931, 10.176], ["Zr", 4.053, 8.715, 10.4], ["N", 4.053, 6.373, 10.5], ["Zr", 0.811, 4.014, 10.684], ["N", 0.811, 1.786, 11.056], ["Zr", 2.432, 11.294, 11.985], ["N", 2.432, 8.936, 12.048], ["Zr", 2.432, 6.578, 12.069], ["N", 2.432, 4.312, 12.126], ["Zr", 0.811, 4.275, 13.574], ["N", 4.053, 6.514, 13.679], ["Zr", 4.053, 8.889, 13.707], ["N", 4.053, 11.191, 13.786], ["Zr", 2.432, 1.704, 14.594], ["N", 2.432, 4.069, 15.079], ["Zr", 2.432, 6.399, 15.268], ["N", 2.432, 8.652, 15.387], ["Zr", 2.432, 10.908, 15.611], ["N", 0.811, 1.579, 16.179], ["Zr", 0.811, 3.822, 16.567], ["N", 4.053, 6.139, 16.845], ["Zr", 4.053, 8.456, 17.055], ["N", 4.053, 10.666, 17.35], ["Zr", 2.432, 1.299, 17.73], ["N", 2.432, 3.608, 18.149], ["Zr", 2.432, 5.937, 18.431], ["N", 2.432, 8.193, 18.674], ["Zr", 2.432, 10.427, 19.003], ["N", 0.811, 1.12, 19.344], ["Zr", 0.811, 3.391, 19.715], ["N", 0.811, 5.669, 20.021], ["Zr", 4.053, 7.959, 20.295], ["N", 4.053, 10.217, 20.617], ["Zr", 2.432, 0.895, 20.965], ["N", 2.432, 3.174, 21.307], ["Zr", 2.432, 5.455, 21.617], ["N", 2.432, 7.723, 21.924], ["Zr", 2.432, 9.986, 22.241], ["N", 0.811, 0.673, 22.569], ["Zr", 0.811, 2.94, 22.905], ["N", 0.811, 5.221, 23.215], ["Zr", 4.053, 7.496, 23.55], ["N", 4.053, 9.764, 23.848], ["Zr", 2.432, 0.447, 24.165], ["N", 2.432, 2.724, 24.5], ["Zr", 2.432, 5.004, 24.802]], "upper_crystal": {"fills_the_heights_above_A": 24.975, "vectors_A": [[3.2427, 0.0, 0.0], [1.6214, 11.5788, 0.0], [0.0, 4.5407, 0.6422]], "atoms_A": [["Zr", 2.432, 10.442, 19.035], ["N", 2.432, 12.258, 22.567]]}}, "notes_on_the_results": {"doubts": ["In the transmission's longer slab r²SCAN leaves a force of 0.34 eV/Å on a relaxed atom."]}, "run_times": ["r²SCAN relaxation between two leads, in our DFT code (120 atoms): 17 s on one H100.", "r²SCAN transmission in our DFT code (170 atoms): 100 s on one H100.", "PBEsol transmission in our DFT code (170 atoms): 109 s on one H100.", "LAK transmission in our DFT code (170 atoms): 123 s on one H100."]}